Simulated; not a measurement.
{"formula": "BaSi2TeO8", "space_group": "C2/m", "property": "relaxed structure and formation energy", "method": {"name": "r²SCAN", "program": "dft", "known_error": "On oxides and halides in our tests, it missed measured formation enthalpies by 0.07 eV per atom and volumes by 1% on average. Its competing phases and elements may have used any of our builds. Put on one zero, their energies agreed within 0.13 meV per atom in nine of ten, but about one magnetic run in fifty ended in another state."}, "notes": ["A learned potential took the relaxation's first steps, and DFT finished it. No distortion of lower symmetry was looked for, except any that an order of spins or orbitals brings, so the crystal may be unstable against one.", "The values with spin–orbit coupling rest on a further run, with no atom moved. All the others leave it out.", "The hull is built from a list of measured and predicted phases of these elements, in the same method. Most of those were relaxed by a learned potential and then loosely by DFT, which in a few left the potential's cell as it was.", "A label such as O1 counts that element's sites, in the structure's order.", "Our list of phases has no other structure of this formula, so none was compared.", "The gap in r²SCAN is typically 20 to 30% too narrow, by our tests."], "structure": {"cell": {"a": 8.085, "b": 5.261, "c": 7.992, "beta": 93.94}, "sites": [["Ba", "2a", 0, 0, 0], ["Si", "4i", 0.3669, 0, 0.7025], ["Te", "2c", 0, 0, 0.5], ["O", "4i", 0.2318, 0, 0.5405], ["O", "4i", 0.3119, 0, 0.8867], ["O", "8j", 0.0153, 0.2472, 0.3259]], "relaxed_in": "r²SCAN", "before_relaxation": {"source": "a calculated one from the Alexandria database", "space_group": "C2/m", "cell": {"a": 8.228, "b": 5.316, "c": 8.112, "beta": 93.29}, "sites": [["Ba", "2a", 0, 0, 0], ["Si", "4i", 0.3635, 0, 0.7023], ["Te", "2c", 0, 0, 0.5], ["O", "4i", 0.2306, 0, 0.542], ["O", "4i", 0.3102, 0, 0.8867], ["O", "8j", 0.0188, 0.247, 0.3251]]}}, "values": {"formation_energy_eV_per_atom": -2.417, "energy_above_hull_meV_per_atom": 68, "cohesive_energy_eV_per_atom": 5.45, "band_gap_eV": 3.38, "gap_is_direct": false, "least_direct_gap_eV": 3.53, "density_g_per_cm3": 4.4, "volume_Å3_per_atom": 14.13, "magnetic_order": "none", "formation_energy_with_spin_orbit_eV_per_atom": -2.41, "band_gap_with_spin_orbit_eV": 3.39, "least_direct_gap_with_spin_orbit_eV": 3.54, "dimensions_of_bonding": 3, "is_polar": false, "nearest_neighbours_Å": {"Si–O": 1.57, "Te–O": 1.88, "Ba–O": 2.74}, "neighbours": {"Ba": "10 O (2 at 2.74, 4 at 2.91 and 4 at 3.14 Å)", "Si": "4 O (1 at 1.57, 1 at 1.64 and 2 at 1.66 Å) [SiO₄ tetrahedron, angles 104 to 122°]", "Te": "6 O (2 at 1.88 and 4 at 1.92 Å) [TeO₆ octahedron, angles 86 to 94°]", "O1": "1 Si at 1.64 Å and 1 Te at 1.88 Å (Si–O–Te 138°)", "O2": "1 Si at 1.57 Å and 3 Ba (1 at 2.74 and 2 at 3.14 Å)", "O3": "1 Si at 1.66 Å, 1 Te at 1.92 Å (Si–O–Te 135°) and 1 Ba at 2.91 Å"}, "shortest_distances_of_other_pairs_Å": {"Ba–Si": 3.66}, "lowest_mixture_of_other_formulas": [{"formula": "SiO2", "space_group": "P3_221", "share_of_atoms": 0.5, "formation_energy_eV_per_atom": -3.021, "structure_is_from": "the Materials Project"}, {"formula": "BaTeO4", "space_group": "Pbcn", "share_of_atoms": 0.5, "formation_energy_eV_per_atom": -1.948, "structure_is_from": "the Materials Project"}], "energy_above_that_mixture_meV_per_atom": 68}, "notes_on_the_results": {"notes": ["Through its 10 O, Ba shares edges with 6 Ba, 4 Si and 2 Te, and corners with 2 Si. Through its 4 O, Si shares edges with 2 Ba, and corners with 1 Ba and 3 Te. Through its 6 O, Te shares edges with 2 Ba, and corners with 6 Si.", "The formation energy is relative to bcc Ba, diamond Si, trigonal Te and O₂ molecules.", "No moments survive from a start with parallel spins.", "The band gap is indirect, from the zone-boundary point k = (1, 0, 0) to Γ. The least direct gap lies at the zone-boundary point k = (1, 0, 0). Here k is in the reciprocal axes of the conventional cell."]}, "run_times": {"relaxation_and_ground_state": ["The learned potential PET-MAD, first guess at the structure, which DFT may not use (12 atoms): 12 s on 4 vCPUs (AMD EPYC).", "r²SCAN single point, 3 runs (12 atoms): from 8 s (32 k-points) to 18 s (256 k-points) on 4 vCPUs (AMD EPYC), summing to 37 s.", "r²SCAN relaxation (12 atoms, 48 k-points, 7 steps): 15 s on 4 vCPUs (AMD EPYC).", "r²SCAN single point with band energies (12 atoms, 63 k-points, bands at 121 k-points): 9 s on 16 vCPUs (AMD EPYC).", "r²SCAN single point with band energies, 2 runs (12 atoms, 63 k-points): 11 s (bands at 22 k-points) and 12 s (bands at 11 k-points) on 4 vCPUs (AMD EPYC).", "r²SCAN+SOC single point with band energies (12 atoms, 32 k-points, bands at 9 k-points): 8 s on 16 vCPUs (AMD EPYC).", "Together these used 10 vCPU-minutes."]}}